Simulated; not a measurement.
{"formula": "CrZn8", "space_group": "I4/mmm", "property": "phonon-limited electrical resistivity", "method": {"name": "Harmonic phonons and their coupling to each spin's electrons by linear response in PBEsol, without spin–orbit coupling, and then the Boltzmann equation with the spins held in the ground state's order, whose result our own script scales to the converged plasma energies", "program": "dft", "known_error": "It leaves out magnons and disorder of the spins, and in our tests it gave 0.24 to 0.79 times the measured resistivities of seven magnets that are ordered at 300 K, and Fe's current a polarisation of 21%, against 77% measured in a film (arXiv:2412.20531)."}, "notes": ["The mesh of phonons stands for a supercell 11 Å wide.", "The resistivity that is given without an axis is the inverse of the conductivity's mean over directions, any mean free path is a mean too, and each plasma energy a root mean square.", "Magnons and disorder of the spins are left out. They add to the resistivity and mix the two spins' currents, the more so the nearer the ordering temperature is, which isn't calculated here.", "A magnet's phonons are interpolated plainly, with no correction from the mesh for the Fermi surface, which can put λ a fifth or more off.", "These numbers are for spins that are held in order, which can itself make directions differ. If the real crystal orders only below 300 K, or not at all, then at 300 K its current isn't polarised, and any disordered moments may scatter more than the phonons do.", "It's in PBEsol since we don't run r²SCAN's linear response on magnets.", "The remaining notes are on the crystal's structure and ground state.", "r²SCAN puts the magnetic metals Cr, Fe and Co too low in energy beside many of their compounds, so one that has been made can seem unstable, most of all where that element is among its competing phases.", "r²SCAN can give a metal moments that are too large, or that the real one lacks, and can choose the wrong order."], "caution": "Some of these results are doubtful; see the notes after them.", "structure": {"cell": {"a": 8.143, "c": 3.841}, "sites": [["Cr", "2a", 0, 0, 0], ["Zn", "8h", 0.3315, 0.3315, 0], ["Zn", "8i", 0.3354, 0, 0]], "relaxed_in": "r²SCAN", "starting_structure": "a calculated one from the Alexandria database"}, "values": {"resistivity_300K_microohm_cm": 12, "resistivity_by_axis_300K_microohm_cm": {"a": 13, "c": 9.2}, "current_weighted_mean_free_path_300K_nm": 11, "currents_spin_polarisation_towards_the_majority_percent": 13, "largest_size_of_that_polarisation_along_any_direction_percent": 23, "carriers_by_spin": {"majority": {"plasma_energy_eV": 4.8, "states_at_fermi_level_per_eV_per_atom": 0.15, "electron_phonon_coupling_lambda": 0.38, "transport_electron_phonon_coupling": 0.41}, "minority": {"plasma_energy_eV": 3.9, "states_at_fermi_level_per_eV_per_atom": 0.16, "electron_phonon_coupling_lambda": 0.39, "transport_electron_phonon_coupling": 0.36}}}, "ground_state": {"method": "r²SCAN", "program": "dft", "energy_above_hull_meV_per_atom": 46, "magnetic_order": "ferromagnetic"}, "notes_on_the_results": {"notes": ["The values aren't for the structure given, but for the one to which it relaxes again in PBEsol, where its volume is 2.5% smaller. The moments within its atoms' spheres are 17% below the ground state's, and its net moment is 3.19 μB per formula unit, against the ground state's 3.60.", "The current is shared between the spins by Ziman's formula, as if only phonons scattered, and no collision flipped a spin. Its polarisation is then +13% in the mean over directions, and runs from −2% to +23% with the direction.", "Any mean free path isn't scaled to the converged plasma energies, and its convergence wasn't checked. With an eighth of the points on the mesh for the Fermi surface, the resistivity differs by up to 2%. For any spin that carries much of the current, the full mesh's density of states is within 3% of the converged one. The phonons' own mesh wasn't refined. The phonons were calculated directly at none of the wavevectors that would double the primitive cell, so an instability there could be missed."]}, "run_times": {"this_property": ["PBEsol single point, 2 runs (9 atoms, spin-polarised): 8 s (81 k-points) and 18 s (648 k-points) on 4 vCPUs (Intel Xeon).", "PBEsol relaxation (9 atoms, 320 k-points, spin-polarised, 7 steps): 11 s on 16 vCPUs (Intel Xeon).", "PBEsol DFPT electron–phonon coupling with its ground state and Boltzmann resistivity (9 atoms, 9×9×9 k-mesh, 3×3×3 q-mesh, 22×22×22 fine k- and q-mesh, spin-polarised): 69 min on 60 vCPUs (Intel Xeon).", "Together these used 69 vCPU-hours."]}}